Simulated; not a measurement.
{"formula": "Mg4IrPt3", "space_group": "P4/mmm", "property": "Mössbauer parameters", "of": {"nucleus": "193Ir"}, "method": {"name": "r²SCAN", "program": "dft", "known_error": "These runs use's own PAW data, which differ from the ground state's."}, "notes": ["Spin–orbit coupling is left out, which can move the gradients at and beside Ir and Pt. In our tests it moved some heavy elements' by next to nothing, and Bi's in Bi₂Se₃ by over half."], "caution": "The crystal's structure or ground state is in some doubt; see the notes after the results.", "values": {"sites": {"Ir": {"isomer_shift_mm_per_s": -0.4, "quadrupole_splitting_mm_per_s": 0.77, "Vzz_1e21_V_per_m2": 4.99, "asymmetry": 0, "Vzz_axis": "along c"}}}, "structure": {"cell": {"a": 3.149, "c": 12.268}, "sites": [["Mg", "2g", 0, 0, 0.1205], ["Mg", "2g", 0, 0, 0.3739], ["Ir", "1c", 0.5, 0.5, 0], ["Pt", "1d", 0.5, 0.5, 0.5], ["Pt", "2h", 0.5, 0.5, 0.2488]], "relaxed_in": "r²SCAN", "starting_structure": "a calculated one from the Alexandria database"}, "ground_state": {"method": "r²SCAN", "program": "dft", "energy_above_hull_meV_per_atom": 26, "magnetic_order": "none"}, "notes_on_the_results": {"notes": ["The parameters are for atoms at rest. Velocities are for the γ ray of 73 keV. The splitting has the sign of eQVzz, for the ground level's tabulated quadrupole moment Q of +751 mb (Stone, IAEA, INDC(NDS)-0833, 2021).", "By Löwdin's projections in the DFT code, Ir's d orbitals hold 8.63 electrons, and dxy + dx²−y² − (dxz + dyz)/2 − dz² is +0.01, with z along the axis of Vzz. These counts move charge from anions to cations, so they compare only between sites with like neighbours, and to about 0.03 electron. A positive imbalance makes Vzz more positive, but uneven p orbitals, which aren't counted, often outweigh it.", "The isomer shift is against Ir metal, from the density at the nucleus by a straight line that is fitted to the measured shifts of 7 sites. So few sites make the known error itself unsure, and five of them are complex ions, which we calculated in salts of our own choice.", "The remaining notes are on the crystal's structure and ground state.", "Another structure of this formula, one built by analogy with a form of Li₃Mg₄Ir, in space group P4/mmm too but with its atoms arranged differently, lies 13 meV per atom below the crystal."]}, "run_times": {"this_property": ["r²SCAN single point with electric field gradients (8 atoms, 3,240 k-points): 96 s on 4 vCPUs (Intel Xeon).", "r²SCAN single point with electric field gradients on a coarser k-mesh as a check (8 atoms, 1,536 k-points): 40 s on 4 vCPUs (Intel Xeon).", "r²SCAN single point (8 atoms, 726 k-points): 19 s on 4 vCPUs (AMD EPYC).", "Together these used 10 vCPU-minutes."]}}